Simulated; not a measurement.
{"formula": "Ag3Bi3GeS8", "space_group": "R-3m", "property": "lattice thermal conductivity", "of": {"temperature_K": 300}, "method": {"name": "the phonons' Boltzmann equation with three-phonon, four-phonon and isotope scattering, and wave-like tunnelling between branches, on forces from r²SCAN", "program": "The DFT code, phono3py 4.13 and FourPhonon 1.3, with our own scripts for the force constants", "known_error": "In our tests near 300 K, some in PBEsol, crystals that were too anharmonic for this method or had imaginary modes came out at 0.3 to 4 times the measured value."}, "notes": ["The crystal is taken as perfectly ordered, and any mixing of its elements on one kind of site, as in a solid solution, would usually lower the conductivity, and greatly if their masses differ widely.", "An element's sites are numbered in the order in which the structure lists them.", "Wavevectors q are in the reciprocal axes of the conventional cell.", "The vibrations are calculated without spin–orbit coupling, which can shift them with such heavy atoms.", "The remaining notes are on the crystal's structure and ground state.", "r²SCAN puts Cu's and Ag's filled d levels too high, so such a compound's gap is typically 0.6 to 1.1 eV too narrow, and can close."], "caution": "Some of these results are doubtful; see the notes after them.", "values": {"conductivity_W_per_m_K": null}, "structure": {"cell": {"a": 7.911, "c": 19.024}, "sites": [["Ag", "9d", 0.5, 0, 0.5], ["Bi", "9e", 0.5, 0, 0], ["Ge", "3a", 0, 0, 0], ["S", "6c", 0, 0, 0.2478], ["S", "18h", 0.1448, 0.8552, 0.0768]], "relaxed_in": "r²SCAN", "starting_structure": "a calculated one from the Alexandria database"}, "ground_state": {"method": "r²SCAN", "program": "dft", "energy_above_hull_meV_per_atom": 74, "magnetic_order": "none"}, "notes_on_the_results": {"notes": ["The conductivity isn't settled, since at 300 K the calculated widths of its phonons are on average 13.5% of their frequencies, and we trust this perturbation theory only up to 8%. The fitted force constants give no imaginary phonon.", "The solution itself came to 0.81 W/(m K), as a mean over directions. That and the figures below may be far off, and count as no values. In our tests, crystals that were too anharmonic mostly came out at 0.4 to 0.9 times their measured conductivities, but CuI at 4 times. The force constants were fitted to the forces in 84 randomly displaced supercells, with Born charges found by perturbation theory with r²SCAN.", "By direction, the solution came to 0.97 W/(m K) in the plane of a and b, and 0.50 along c.", "The heat capacity is 1.72 MJ/(m³ K). In displacements as large as classical thermal motion's, the cubic forces are 21% of the harmonic ones. The strongest bonds set that figure, which says little of a loosely held atom. Over all the modes, most of which carry little heat, the phonons' widths are on average 13.5% of their frequencies. Four-phonon collisions make 18% of the scattering of those that carry the heat.", "Half of the heat is carried by phonons below 51 cm⁻¹, and nine tenths below 202, in a spectrum that reaches 291. Half is carried by free paths of over 0.94 nm, in modes that hold 5.3% of the heat capacity. Half is carried by phonons that are faster than 1.7 km/s, and half by those that live longer than 0.90 ps. These medians follow whichever modes still carry the heat, so more scattering can raise them.", "By frequency, in steps of 25 cm⁻¹ from zero, the shares of the heat are 22, 26, 7, 6, 9, 7, 5, 6, 4 and 3%, with 3% above 250. By branch, counted from the lowest at each wavevector, the first 6 carry 12, 15, 14, 2, 3 and 3%, and the other 39 together 51%.", "These are the 8 modes with the largest shares of the heat on this mesh of 441 wavevectors, each with its number of equivalent wavevectors, its frequency, speed and lifetime, and their joint share: branch 3 at q = (1/7, 0, 0), ×6, 29 cm⁻¹, 3.8 km/s, 4.7 ps, 6.7%; branch 2 at q = (1/7, 0, 0), ×6, 15 cm⁻¹, 1.9 km/s, 12 ps, 4.3%; branch 2 at q = (0, 1/7, 1/3), ×6, 16 cm⁻¹, 1.7 km/s, 12 ps, 2.9%; branch 3 at q = (0, 0, 1/3), ×2, 20 cm⁻¹, 3.4 km/s, 8.5 ps, 2.8%; branch 3 at q = (1/7, 0, 1/3), ×6, 32 cm⁻¹, 3.3 km/s, 2.9 ps, 2.4%; branch 1 at q = (0, 1/7, 1/3), ×6, 16 cm⁻¹, 1.5 km/s, 11 ps, 2.1%; branch 3 at q = (0, 1/7, 1/3), ×6, 34 cm⁻¹, 3.7 km/s, 1.5 ps, 1.7%; branch 1 at q = (1/7, 0, 1/3), ×6, 16 cm⁻¹, 1.7 km/s, 7.1 ps, 1.6%. The modes nearest Γ also stand for the longer waves that the mesh misses, so their shares, and those of the lowest frequencies, depend on the mesh. The four-phonon rates are sampled at random, so the lifetime and share of a mode that is scattered mostly that way can be far off.", "It would be 9% higher without four-phonon scattering, the same with one isotope of each element, and the same by relaxation times. Tunnelling between modes gives 61% of it, or 0.50 W/(m K), which is left out of the shares of the heat above. Our own correction for the longest sound waves, which phono3py's mesh samples poorly, gives 4% of the conductivity. In grains of 100 nm, whose walls scatter every phonon, it is 0.80 W/(m K), or 99% as much. That includes 0.50 W/(m K) of tunnelling, which was calculated again with the walls' scattering added to the modes' widths. Of the heat in those grains, tunnelling aside, half is carried below 60 cm⁻¹ and nine tenths below 207, and the lowest three branches carry 38%. With tunnelling, the conductivity within such a grain is 0.95 W/(m K) along a, 0.95 along b and 0.49 along c. Tunnelling isn't calculated again for the mean values without four-phonon scattering and with one isotope of each element, but is held at 0.50 W/(m K).", "By the fitted force constants, the lowest optical mode at Γ is 31 cm⁻¹, moving the atoms mostly perpendicular to c, with 52% of its kinetic energy on Bi and 47% on Ag; and the lowest mode of the waves that double the cell, at q = (1/2, 0, 1/2), is 27 cm⁻¹, with 58% of its kinetic energy on S (53% on S2) and 40% on Bi. Under 40 cm⁻¹ the fit can be off by tens of cm⁻¹, and can hide a weak instability. A mode can be low because its atoms are heavy, so these shares needn't show which atom is held most loosely.", "At 300 K its phonons are strongly damped. Heat then also shifts their frequencies, which is left out, and can change the value by a third or more.", "Its harmonic spectrum, by frozen waves, leaves it unsettled whether any mode is imaginary. The lowest came out at 11i cm⁻¹ at q = (1/2, 0, 1/2)."]}, "run_times": {"this_property": ["Drawing of randomly displaced supercells: 1 s on 4 vCPUs (AMD EPYC).", "r²SCAN single point, 88 runs: from 13 s (45 atoms, 24 k-points) to 2.2 min (75 atoms, 30 k-points) on 16 vCPUs, summing to 92 min.", "r²SCAN DFPT permittivity and Born charges with their ground state (15 atoms, 5×5×5 k-mesh, further k-points of its own for the field's response): 86 s on 16 vCPUs (Intel Xeon).", "phono3py and FourPhonon, phonon Boltzmann transport with three-phonon scattering and randomly sampled four-phonon processes, after a fit of force constants to given forces (15 atoms, 441 three-phonon q-points): 3.3 min on 16 vCPUs (AMD EPYC).", "Together these used 26 vCPU-hours."]}}